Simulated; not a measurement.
{"property": "XPS core-level shifts at a defect", "host": "zinc-blende GaAs", "formula": "GaAs", "space_group": "F-43m", "defect": "B on a site of Ga next to O on a site of As", "symbol": "B_Ga–O_As(+1)", "charge": 1, "series": ["Core-level shifts of B in zinc-blende GaAs", "Core-level shifts of O in zinc-blende GaAs", "Core-level shifts of the host's atoms around a guest on a site of Ga next to O on a site of As in zinc-blende GaAs"], "method": "Every value is calculated by DFT, and not measured, in the plane-wave PAW program VASP 6.6.1. The cell has 216 sites, on a lattice from r²SCAN in our DFT code, with one mean-value k-point, a cutoff of 410 eV, a finer grid for the density than usual and the PAW files As_GW, B_GW, Ga_GW and O. The Ga that gets a hole has Ga_d_GW instead, whose d shell is in the valence, both with the hole and without, but not in the relaxation or the table of atoms. The start is the lowest state of this charge in an earlier search of many sites, shapes and spins, in r²SCAN and HSE06. Its relaxation is in the meta-GGA r²SCAN, as a closed shell. That state's bonds, charges and core levels are used to choose at most three atoms, within 5.5 Å of the defect. On that structure, r²SCAN, the screened hybrid HSE06 and the GGA PBEsol give each one's binding energy as the difference of two total energies (ΔSCF), without and with a whole core hole. Its electron leaves the cell, the valence electrons relax, and the atoms and the other core electrons are held. The hole has no spin, and there is no spin–orbit coupling. Such an energy holds a constant of the PAW file, so only its shift is given, from a reference in the same supercell. Our own code aligns each cell with the perfect one by its far atoms' core levels, and takes out the potential of a charged defect's images, as Kumagai and Oba's point charges (Phys. Rev. B 89, 195205) in the crystal's calculated static permittivity. Bader charges are from critic2, with the smooth valence density summed in the whole density's basins, so they can differ from all-electron ones. The warm-ups start from neutral atoms' density, which in a charged cell draws a harmless warning from VASP's mixer (BRMIX).", "definitions": "A positive shift is to a higher binding energy. It's that between two peaks of one sample, with one Fermi level, in the limit of few defects. A defect that moves the Fermi level also moves all the peaks together, which isn't counted. A charged defect's own potential is counted, with no screening by free carriers or by a nearby defect of the other sign. The initial-state part is from the Kohn–Sham core level in the ground state, and the screening part is the rest, which is negative where the electrons screen the hole better than at the reference. The final state is the one that an SCF with a closed shell reached, and there are no satellites, widths or intensities. Few atoms lie beside a dilute defect, so a shift doesn't show that its peak could be seen. A small v is a vacancy.", "lab_check": "This method missed its lab check, whose mark was a mean miss of 25%. On 36 shifts of a host's atom with one or two known bonds changed, r²SCAN's mean miss was 0.63 eV, or 56% of the measured shifts' mean size (59% in HSE06 and 52% in PBEsol). Of the 34 that were measured at 0.3 eV or more, it gave 33 the right sign and 1 almost no shift, but it gave the smaller shift of Si–H in silicon the wrong sign. All are lines of O, C, Si, Ge or As, so no metal's line was checked, and none was measured at a lone defect in a bulk crystal. They are of the same bond at a surface, at an interface or in a film, where its strain, screening and charge differ. Our shift was too large in 13 of the 14 where our defect was charged (mostly O–H), and too small in 15 of the 22 where it was neutral. On 6 shifts between two forms of a guest, mostly in heavily doped or implanted samples, r²SCAN's mean miss was 2.55 eV (89%), with every sign right. Most of that miss is from two shifts in SiO₂ between forms of opposite charge, which it made about 2.5 times too large.", "known_error": "In our tests in r²SCAN, a cell about twice as large moved 35 shifts at 16 charged defects by a mean 0.02 eV (1.5% of their mean size) and at most 0.08, and 12 shifts at 6 neutral ones by a mean 0.04 eV (6%) and at most 0.15, at a deep defect in silicon. A cutoff of 600 eV with harder PAW files for the light elements moved 20 shifts by a mean 0.01 eV (0.7%). Like atoms' core levels in the perfect cells differ by up to 0.04 eV, and mostly by under 0.01, so a shift of under 0.1 eV means little. Searching 61 defects again, with three times the random moves, found a lower state at 7 of their 183 stable charges (4%).", "notes": ["With one k-point, atoms that should be alike beside a deep defect in silicon can differ in their places and shifts, and the most shifted of them is the one given. This host's narrow gap probably gives it the same error.", "In our test on one pair of gas molecules, the frozen core of this PAW file for B made the B 1s shift 7% larger than all-electron ΔSCF's in PySCF.", "r²SCAN gives the Ga with one O at GaAs's neutral interstitial O a 2p shift of −0.21 eV, but the 3d shifts measured at oxidised GaAs have the other sign, at +0.45 and +1.0 eV (Landgren 1984, 10.1116/1.582823). That isn't in the lab check's score, as the number of O on those Ga is unsure."], "lines": [{"line": "B 1s", "atom": "B1", "which": "the defect's own B", "neighbours_in_r²SCAN": "1 O at 1.32 Å and 2 As at 2.15 Å", "Bader_charge_in_r²SCAN_e": 1.2, "against": "the line of B_Ga(0) in the same crystal", "shift_eV": {"r²SCAN": 0.89, "HSE06": 0.95, "PBEsol": 0.73}, "agreement_between_methods": "The three methods agree on the sign. They span 0.22 eV, or 26% of their mean size.", "parts_in_r²SCAN_eV": {"initial_state": 0.2, "screening": 0.69}, "alignment_and_images_included_in_r²SCAN_eV": 0.13, "reference_sites_in_r²SCAN": [{"neighbours": "4 As at 2.17 Å", "Bader_charge_e": 0.25}]}, {"line": "O 1s", "atom": "O2", "which": "the defect's own O", "neighbours_in_r²SCAN": "1 B at 1.32 Å and 1 Ga at 1.99 Å", "Bader_charge_in_r²SCAN_e": -1.49, "against": "the line of O_As(+1) in the same crystal", "note": "With the hole in the reference the far atoms feel only part of the charge that they do of a hole in the perfect crystal (73% in PBEsol). So some charge may have fallen towards that hole, or another final state may lie close by, and this shift is less sure.", "shift_eV": {"r²SCAN": 0.33, "HSE06": 0.3, "PBEsol": 0.33}, "agreement_between_methods": "The three methods agree on the sign. They span 0.03 eV, or 9% of their mean size.", "parts_in_r²SCAN_eV": {"initial_state": -0.47, "screening": 0.8}, "alignment_and_images_included_in_r²SCAN_eV": -0.02, "reference_sites_in_r²SCAN": [{"neighbours": "3 Ga at 2.02 Å", "Bader_charge_e": -1.17}]}, {"line": "Ga 2p", "atom": "Ga3", "which": "the Ga whose bonds the defect changes most, or one of several such, which is on or near a site of its own, 2.0 Å from the nearest part of the defect", "neighbours_in_r²SCAN": "1 O at 1.99 Å and 3 As at 2.42 to 2.55 Å", "Bader_charge_in_r²SCAN_e": 0.92, "against": "the line of Ga in the perfect crystal", "shift_eV": {"r²SCAN": 0.63, "HSE06": 0.65, "PBEsol": 0.56}, "agreement_between_methods": "The three methods agree on the sign. They span 0.09 eV, or 15% of their mean size.", "parts_in_r²SCAN_eV": {"initial_state": 0.42, "screening": 0.21}, "alignment_and_images_included_in_r²SCAN_eV": 0.11, "reference_sites_in_r²SCAN": [{"neighbours": "4 As at 2.45 Å", "Bader_charge_e": 0.67}]}], "structure_in_r²SCAN": {"shape": "One B lies 0.87 Å from a 4-fold site of Ga, with 1 O at 1.32 Å and 2 As at 2.15 Å. One O lies between the sites, with 1 B at 1.32 Å and 1 Ga at 1.99 Å. A 4-fold site of As is empty, 2.23 Å from the B and 1.15 Å from the O. Those two atoms are 1.32 Å apart.", "largest_force_eV_per_Å": 0.03, "triplet_above_the_closed_shell_at_this_structure_and_k_point_eV": 1.31, "references": {"B_Ga(0)": "One B lies on a 4-fold site of Ga, with 4 As at 2.17 Å.", "O_As(+1)": "One O lies 0.49 Å from a 4-fold site of As, with 3 Ga at 2.02 Å."}, "primitive_cell_Å": ["2.8340 -2.8341 0.0000", "-2.8340 0.0000 -2.8340", "2.8340 2.8341 0.0000"], "supercell_matrix": [[3, 6, 3], [3, 0, 3], [3, 0, -3]], "nearest_image_Å": 17}, "run_times": ["r²SCAN relaxation in VASP, with core levels and a triplet's single point, 3 runs (216 atoms): 1,286 to 3,541 s each on 16 vCPUs (AMD EPYC).", "r²SCAN relaxation of the perfect cell in VASP, with core levels (216 atoms): 655 s on 16 vCPUs (AMD EPYC).", "r²SCAN single point in VASP, and its Bader charges in critic2, 4 runs (216 atoms): 820 to 1,063 s each on 16 vCPUs (AMD EPYC, Intel Xeon).", "r²SCAN single points without a core hole and with each, in VASP, from a semilocal warm-up, 6 runs (216 atoms): 730 to 1,649 s each on 16 vCPUs (AMD EPYC).", "HSE06 single point without a core hole, in VASP, from a semilocal warm-up, 6 runs (216 atoms): 1,531 to 3,657 s each on 16 vCPUs (AMD EPYC, Intel Xeon).", "HSE06 single point with a core hole, in VASP, from a semilocal warm-up, 7 runs (216 atoms): 1,613 to 2,425 s each on 16 vCPUs (AMD EPYC, Intel Xeon).", "PBEsol single points without a core hole and with each, in VASP, from a semilocal warm-up, 6 runs (216 atoms): 333 to 856 s each on 16 vCPUs (AMD EPYC, Intel Xeon).", "PBEsol single point without a core hole, in VASP, from a semilocal warm-up (216 atoms): 140 s on 16 vCPUs (Intel Xeon)."]}